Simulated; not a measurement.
{"formula": "BaRuRhAs2", "space_group": "I-4m2", "property": "electric field gradients and quadrupole couplings", "method": {"name": "r²SCAN", "program": "dft", "known_error": "In our tests on 74 crystals, 83 quadrupole couplings of various elements lay typically 10% from the measured ones, and within 25% four times in five, though small ones can be far off."}, "notes": ["The gradients are for atoms at rest. Vzz is the tensor's principal value of largest size. A coupling is the size of eQVzz/h, for the isotope's tabulated quadrupole moment Q (Stone, IAEA, INDC(NDS)-0833, 2021)."], "caution": "Some of these results are doubtful; see the notes after them.", "structure": {"cell": {"a": 4.1, "c": 12.796}, "sites": [["Ba", "2a", 0, 0, 0], ["Ru", "2c", 0, 0.5, 0.25], ["Rh", "2d", 0, 0.5, 0.75], ["As", "4e", 0, 0, 0.3516]], "relaxed_in": "r²SCAN", "starting_structure": "a calculated one from the Open Quantum Materials Database"}, "values": {"sites": {"Ba": {"Vzz_1e21_V_per_m2": -9.63, "asymmetry": 0.0, "isotope": "137Ba", "quadrupole_coupling_size_MHz": 54.9, "highest_NQR_line_MHz": 27.5}, "Ru": {"Vzz_1e21_V_per_m2": 0.59, "asymmetry": 0.0, "isotope": "101Ru", "quadrupole_coupling_size_MHz": 6.52, "highest_NQR_line_MHz": 1.96}, "Rh": {"Vzz_1e21_V_per_m2": 2.67, "asymmetry": 0.0}, "As": {"Vzz_1e21_V_per_m2": 4.16, "asymmetry": 0.95, "Vzz_axis": "at right angles to c", "isotope": "75As", "quadrupole_coupling_size_MHz": 31.3, "highest_NQR_line_MHz": 17.9}}}, "ground_state": {"method": "r²SCAN", "program": "dft", "energy_above_hull_meV_per_atom": 0, "magnetic_order": "none"}, "notes_on_the_results": {"notes": ["By Löwdin's projections, As's p orbital along the axis of Vzz holds 1.17 electrons, and the two across it 1.20 each on average. These counts move charge from anions to cations, so they compare only between sites with like neighbours, and to about 0.03 electron. In our tests an imbalance of under 0.2 electron followed the gradient poorly.", "At Ba, Ru and Rh, a coarser mesh of k-points may change the gradient by up to a quarter, or by 0.04 × 10²¹ V/m² where it is small.", "Where the asymmetry is near 1, Vzz's sign and axis say little."]}, "run_times": {"this_property": ["r²SCAN single point with electric field gradients, 2 runs (5 atoms): 30 s (1,728 k-points) and 48 s (4,000 k-points) on 4 vCPUs (AMD EPYC).", "r²SCAN single point (5 atoms, 800 k-points): 20 s on 4 vCPUs (AMD EPYC).", "Together these used 6.5 vCPU-minutes."]}}